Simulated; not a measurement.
{"formula": "La6Zn3Al", "space_group": "P2_1/m", "property": "plasma frequency and Fermi velocity", "method": {"name": "r²SCAN", "program": "The DFT code and BoltzTraP2 26.3.1", "known_error": "In our tests on 28 metals, its plasma frequencies missed the measured ones by 13% in the median and were mostly too high, most of all in the magnets Fe and FeSn, at 1.7 and 2.6 times the measured."}, "notes": ["BoltzTraP2 interpolated the bands from 1950 irreducible k-points. The sums over the Fermi surface are at 300 K, without spin–orbit coupling. The plasma frequency is Drude's, unscreened. All electrons are taken to have one mean free path λ, which isn't calculated. Correlations that make electrons heavier are left out."], "values": {"plasma_frequency_eV": 1.69, "rms_fermi_velocity_1e5_m_per_s": 1.89, "resistivity_times_mean_free_path_1e-16_ohm_m2": 35.6, "lowest_plasma_frequency_eV": 1.53, "highest_plasma_frequency_eV": 1.86, "resistivity_times_mean_free_path_along_best_axis_1e-16_ohm_m2": 29.6, "resistivity_times_mean_free_path_along_worst_axis_1e-16_ohm_m2": 43.9}, "structure": {"cell": {"a": 9.536, "b": 5.256, "c": 11.76, "beta": 105.5}, "sites": [["La", "2e", 0.0128, 0.25, 0.4079], ["La", "2e", 0.2311, 0.25, 0.993], ["La", "2e", 0.3851, 0.25, 0.3479], ["La", "2e", 0.3934, 0.25, 0.6141], ["La", "2e", 0.653, 0.25, 0.1698], ["La", "2e", 0.8553, 0.25, 0.8197], ["Zn", "2e", 0.1248, 0.25, 0.7187], ["Zn", "2e", 0.7318, 0.25, 0.5329], ["Zn", "2e", 0.9671, 0.25, 0.1267], ["Al", "2e", 0.5506, 0.25, 0.8863]], "relaxed_in": "r²SCAN", "starting_structure": "a calculated one from the Alexandria database"}, "ground_state": {"method": "r²SCAN", "program": "dft", "energy_above_hull_meV_per_atom": 33, "magnetic_order": "none"}, "notes_on_the_results": {"notes": ["The plasma frequency is 1.86 eV along b, 1.65 along c and 1.53 normal to the bc plane, with a root mean square of 1.69. On their own k-mesh, these sums have 0.86 states per eV and atom at the Fermi level.", "The resistivity times λ is 29.6 × 10⁻¹⁶ Ω m² along b, 36.0 at 5° from c and 43.9 at 5° from the normal to the bc plane, with a harmonic mean of 35.6."]}, "run_times": {"this_property": ["r²SCAN single point with band energies, 10 runs (20 atoms, 80 k-points): from 17 s (bands at 44 k-points) to 3.4 min (bands at 738 k-points) on 16 vCPUs, summing to 14 min.", "BoltzTraP2, band interpolation and Boltzmann transport, 5 runs (20 atoms): from 2 s (13 bands, 44 irreducible k-points) to 17 s (15 bands, 1,950 irreducible k-points) on 4 vCPUs (Intel Xeon), summing to 29 s.", "Together these used 3.8 vCPU-hours."]}}